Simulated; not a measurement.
{"formula": "CaPbMnSe3", "space_group": "Cmcm", "property": "orbital make-up of the electronic states", "method": {"name": "r²SCAN+rVV10, with Löwdin's projections of the states", "program": "our DFT code", "known_error": "In our tests on 61 crystals, our DFT code and VASP agreed within 0.05 eV on a centre and 1 point on a share nine times in ten, but another choice of orbitals often changes a share by 10 to 60% of itself, and typically moves a centre by 0.1 eV, or by 0.3 for an early metal's d and 0.7 for a metal's p."}, "notes": ["Our DFT code projects the states on free atoms' orbitals, made orthogonal by Löwdin's method, and our own script averages over energy, so counts and shares are approximate.", "A shell's centre is the mean energy of the middle 80% of its filled states, over all its element's atoms, and its marks are the means around their 10% and 90% points. Its count includes its share of the bonds, so a formally empty shell has one too.", "Energies are from the valence-band top, and states are counted down to −12 eV, or −17 for Pb 6s, Pb 6p and Se 4p. A shell may have gaps between its marks, so its centre is a mean and needn't be a level. Weight in a distant band can pull a mark far out, and the centre too.", "The shares of the highest filled and the lowest empty state are means over any states that are degenerate with them. Those within 0.3 eV can differ, since a flatter band nearby can outweigh that state.", "The rest of the states lies in shells that aren't named, such as most elements' outer s, or in no orbital, as between the atoms. Most metals' empty p shells aren't projected on, so their neighbours' counts and shares take in part of that weight.", "The empty d shell of Ca is projected on for the shares, and not for the counts.", "The d shell of Ca is wide enough to take in part of the neighbours' states, so its weight in the filled states can be too high.", "These states are calculated without spin–orbit coupling, which would split Pb 6p and Se 4p.", "The remaining notes are on the crystal's structure and ground state.", "Without spin–orbit coupling, the gap in r²SCAN+rVV10 of a compound of Pb, Bi or Po can be far wider than the real one, as it is in PbTe and Bi₂Te₃.", "With spin–orbit coupling a gap in r²SCAN+rVV10 is usually too narrow, so it needn't be nearer the real one than the gap without.", "r²SCAN+rVV10 can choose the wrong magnetic order, or give one to a crystal that really has none."], "caution": "The crystal's structure or ground state is in some doubt; see the notes after the results.", "values": {"filled_shells": {"Pb 6s": {"electrons_per_atom": 2.0, "centre_eV": -7.29, "lower_mark_eV": -8.7, "upper_mark_eV": -1.9}, "Pb 6p": {"electrons_per_atom": 1.5, "centre_eV": null, "lower_mark_eV": null, "upper_mark_eV": -1.3}, "Mn 3d": {"electrons_per_atom": 5.4, "centre_eV": -2.47, "lower_mark_eV": -3.6, "upper_mark_eV": -0.5}, "Se 4p": {"electrons_per_atom": 5.0, "centre_eV": -2.01, "lower_mark_eV": -3.8, "upper_mark_eV": -0.5}}, "shares_within_0.3_eV_of_the_valence_band_top_percent": {"Se 4p": 67, "Mn 3d": 23, "Ca 3d": 5, "Pb 6s": 2, "Pb 6p": 1, "the rest": 3}, "shares_within_0.3_eV_of_the_conduction_band_bottom_percent": {"Pb 6p": 41, "Mn 3d": 26, "Se 4p": 12, "Ca 3d": 7, "the rest": 13}, "shares_of_the_highest_filled_state_percent": {"Se 4p": 69, "Mn 3d": 23, "Ca 3d": 3, "Pb 6s": 2, "Pb 6p": 1, "the rest": 3}, "shares_of_the_lowest_empty_state_percent": {"Pb 6p": 43, "Mn 3d": 27, "Se 4p": 9, "Ca 3d": 7, "the rest": 13}}, "structure": {"cell": {"a": 4.13, "b": 13.602, "c": 11.087}, "sites": [["Ca", "4a", 0, 0, 0], ["Pb", "4c", 0, 0.2369, 0.25], ["Mn", "4c", 0, 0.5259, 0.25], ["Se", "4c", 0, 0.9194, 0.25], ["Se", "8f", 0, 0.3584, 0.5756]], "relaxed_in": "r²SCAN+rVV10", "starting_structure": "a calculated one from the Open Quantum Materials Database"}, "ground_state": {"method": "r²SCAN+rVV10", "program": "our DFT code", "energy_above_hull_meV_per_atom": 93, "magnetic_order": "antiferromagnetic"}, "notes_on_the_results": {"notes": ["Part of Pb 6p lies far down, among the s bands, which pull its lower mark down to −11.6 eV, and can pull its centre too, which comes out at −3.62 eV, so neither is given as a value.", "The remaining notes are on the crystal's structure and ground state.", "The ground state's band edges weren't searched for again with spin–orbit coupling, so its gap with that may be too wide."]}, "run_times": {"this_property": ["Our DFT code, r²SCAN+rVV10 single point with density of states, 2 runs (24 atoms, 48 k-points, 280-point k-mesh for the density of states, spin-polarised): 85 to 88 s each on 16 vCPUs (AMD EPYC).", "Of these, the runs added for the analysis of the shells (methods run: r²SCAN+rVV10) used 23 vCPU-minutes.", "Of these, the runs added for the analysis of the band edges (methods run: r²SCAN+rVV10) used 23 vCPU-minutes.", "A calculation may also rest on runs that weren't added for it."]}}